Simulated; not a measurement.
{"formula": "LaInGe", "space_group": "Cmcm", "property": "Bader charges", "method": {"name": "r²SCAN, with Bader's analysis of the density", "program": "our DFT code", "known_error": "In our tests on over 100 crystals, our DFT code's and VASP's mean charges of an element differed by 0.01 e in the median, and by about 0.3 e at most, in perchlorates, where our DFT code's match a calculation with all the electrons."}, "notes": ["A Bader charge is not an oxidation state: in a salt it's usually smaller, and in an alloy it also counts how the atoms share the space.", "Our own script averages the atoms' charges, and gives any maximum of the density on a bond between two like atoms of a non-metal or metalloid to those atoms.", "Electrons between the atoms, as in an electride, count as an atom's unless the density has a maximum there."], "values": {"mean_charges_e": {"La": 1.47, "In": -0.26, "Ge": -1.21}, "mean_basin_volumes_Å3": {"La": 24.4, "In": 29.5, "Ge": 29.5}}, "structure": {"cell": {"a": 4.433, "b": 12.359, "c": 6.095}, "sites": [["La", "4c", 0, 0.1514, 0.25], ["In", "4c", 0, 0.4465, 0.25], ["Ge", "4c", 0, 0.8209, 0.25]], "relaxed_in": "r²SCAN", "starting_structure": "a calculated one from the Alexandria database"}, "ground_state": {"method": "r²SCAN", "program": "our DFT code", "energy_above_hull_meV_per_atom": 20, "magnetic_order": "none"}, "run_times": {"this_property": ["Our DFT code, r²SCAN single point with Bader charges (6 atoms, 560 k-points): 40 s on 4 vCPUs (Intel Xeon)."]}}